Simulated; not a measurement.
{"formula": "Cs3IrF6", "space_group": "C2/m", "property": "effective masses", "method": {"name": "r²SCAN without spin–orbit coupling or phonons, as the bare bands' conductivity masses, averaged over each edge's carriers at 300 K", "program": "The DFT code and BoltzTraP2 26.3.1"}, "notes": ["A carrier's mass is the harmonic mean over directions.", "The distance to the next band is the least at one k-point, among the states within 0.1 eV of the edge.", "A density-of-states mass gives the effective density of states at 300 K, and can lie under the conductivity mass where a band isn't parabolic.", "Spin–orbit coupling on its heavy atoms can change the masses markedly.", "Values are capped at 50 mₑ. A heavier mass is only rough, and the interpolation's noise can make it far too light.", "Coordinates of k are in the reciprocal axes of the conventional cell.", "The remaining notes are on the crystal's structure and ground state.", "In our tests on compounds of Rh, Ir, Pd, Pt or Au with oxygen or a halogen, the gap in r²SCAN was typically 30 to 50% narrower than HSE06's, which may itself be too wide.", "With spin–orbit coupling a gap in r²SCAN is usually too narrow, so it needn't be nearer the real one than the gap without."], "caution": "Some of these results are doubtful; see the notes after them.", "structure": {"cell": {"a": 11.381, "b": 6.5, "c": 6.986, "beta": 123.42}, "sites": [["Cs", "2a", 0, 0, 0], ["Cs", "4i", 0.2377, 0, 0.7321], ["Ir", "2d", 0, 0.5, 0.5], ["F", "4i", 0.2985, 0, 0.2256], ["F", "8j", 0.0433, 0.2823, 0.3412]], "relaxed_in": "r²SCAN", "starting_structure": "a calculated one from the Alexandria database"}, "values": {"electron_mass_mₑ": 3.2, "electron_masses_by_direction_mₑ": {"at 18° from [101]": 2.7, "at 14° from [10−1]": 3.3, "along b": 3.7}, "electron_density_of_states_mass_mₑ": 7.7, "effective_density_of_conduction_states_at_300_K_per_cm3": 5.4e+20, "conduction_bottom_at": "Γ", "distance_to_the_next_conduction_band_eV": 0.0, "hole_mass_mₑ": "over 50", "hole_masses_by_direction_mₑ": {"along b": "over 50", "at 6° from a": "over 50", "at 6° from the normal to the ab plane": "over 50"}, "hole_density_of_states_mass_mₑ": 33, "effective_density_of_valence_states_at_300_K_per_cm3": 4.7e+21, "valence_top_at": "zone-boundary point k = (1, 0, −0.5)", "distance_to_the_next_valence_band_eV": 0.0}, "ground_state": {"method": "r²SCAN", "program": "dft", "energy_above_hull_meV_per_atom": 8, "magnetic_order": "none"}, "notes_on_the_results": {"notes": ["Holes, whose edge lies at the zone-boundary point k = (1, 0, −0.5): 58 mₑ along b, 67 at 6° from a and 120 at 6° from the normal to the ab plane, with a harmonic mean of 75. Their density-of-states mass, with all bands and valleys, is 32.9 mₑ. At the edge's own wavevector, the next band lies 0.05 eV lower. Among the states within 0.1 eV of the edge, that vertical distance falls to zero."], "on_the_method": {"known_error": "We have no test on bands as narrow as its electrons' and holes', whose masses depend strongly on the functional, and whose real carriers often hop as small polarons."}}, "run_times": {"this_property": ["r²SCAN single point with band energies (10 atoms, 48 k-points, bands at 80 k-points): 15 s on 4 vCPUs (Intel Xeon).", "r²SCAN single point with band energies, 4 runs (10 atoms, 48 k-points): from 17 s (bands at 302 k-points) to 50 s (bands at 320 k-points) on 16 vCPUs (Intel Xeon), summing to 1.8 min.", "BoltzTraP2, band interpolation and Boltzmann transport (10 atoms, 6 bands, 612 irreducible k-points): 9 s on 4 vCPUs (AMD EPYC).", "Together these used 30 vCPU-minutes."]}}